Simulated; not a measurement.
{"formula": "Na4Mg3H10", "space_group": "I4/mmm", "property": "Bader charges", "method": {"name": "r²SCAN, with Bader's analysis of the density", "program": "our DFT code", "known_error": "In our tests on over 100 crystals, our DFT code's and VASP's mean charges of an element differed by 0.01 e in the median, and by about 0.3 e at most, in perchlorates, where our DFT code's match a calculation with all the electrons."}, "notes": ["A Bader charge is not an oxidation state: in a salt it's usually smaller, and in an alloy it also counts how the atoms share the space.", "Our own script averages the atoms' charges, and gives any maximum of the density on a bond between two like atoms of a non-metal or metalloid to those atoms.", "The remaining notes are on the crystal's structure and ground state.", "The gap in r²SCAN is typically 20 to 30% too narrow, by our tests."], "structure": {"cell": {"a": 3.81, "c": 27.282}, "sites": [["Na", "4e", 0, 0, 0.2951], ["Na", "4e", 0, 0, 0.4303], ["Mg", "2a", 0, 0, 0], ["Mg", "4e", 0, 0, 0.1413], ["H", "4c", 0, 0.5, 0], ["H", "4e", 0, 0, 0.0704], ["H", "4e", 0, 0, 0.2129], ["H", "8g", 0, 0.5, 0.1402]], "relaxed_in": "r²SCAN", "starting_structure": "a calculated one from the Alexandria database"}, "values": {"mean_charges_e": {"Na": 0.87, "Mg": 1.66, "H": -0.85}, "mean_basin_volumes_Å3": {"Na": 9.8, "Mg": 5.6, "H": 14.2}}, "ground_state": {"method": "r²SCAN", "program": "our DFT code", "energy_above_hull_meV_per_atom": 17, "magnetic_order": "none"}, "run_times": {"this_property": ["Our DFT code, r²SCAN single point with Bader charges (17 atoms, 200 k-points): 14 s on 4 vCPUs (Intel Xeon)."]}}